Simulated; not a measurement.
{"formula": "CaSiO3", "space_group": "P-1", "property": "point defect", "of": {"defect": "interstitial O"}, "method": {"name": "r²SCAN supercell at one k-point, searched from several starting structures in PBEsol, relaxed in VASP, given its energies by single points in our DFT code, corrected for its size, and set against HSE06's band edges, with VASP's changes of energy in a larger supercell of 180 atoms", "program": "VASP 6.6.1 for the supercells' structures, with our DFT code for their energies, our DFT code for the band edges and the permittivity, and pydefect 0.10.1 for the correction", "known_error": "This sort of defect wasn't checked systematically, but donors' levels deeper than 0.1 eV were 0.4 eV from measured ones on average, and anion vacancies' 0.6 eV; formation energies were 0.5 eV off for Schottky and Frenkel pairs, nearly all in halides, and a like calculation of neutral oxygen vacancies was 0.8 eV off; those tests had no larger supercell. All those tests but the oxygen vacancies' had VASP's energies for the supercells, and not our DFT code's. The cells weren't relaxed again in our DFT code, which would usually change the energies only slightly. A capture's relaxation and emission peak are more sensitive to that."}, "notes": ["Charges from +2 to −2 were calculated, in a supercell of 90 atoms whose images lie 10.5 Å apart. There, at one mean-value k-point, away from Γ, VASP relaxed 104 defect structures with PBEsol, and then, with r²SCAN, the best at each charge that the defect held. A relaxation stops, often at its first step in the second functional, once it is predicted to gain under 4 meV more in the first or 8 meV in the second, and that gain is counted. One that runs out of steps may have up to 50 meV left. The size correction (after Kumagai and Oba) uses a static permittivity of 7.9 to 9.8 by axis.", "The remaining notes are on the crystal's structure and ground state.", "A real form can lie above another if it is made at high pressure or temperature. DFT can also misrank two forms, as r²SCAN puts rutile above anatase, and hcp Co above bcc.", "The gap in r²SCAN is typically 20 to 30% too narrow, by our tests."], "caution": "Some of these results are doubtful; see the notes after them.", "values": {"host_band_gap_eV": 6.59, "stable_charges": [2, 1, 0, -1, -2], "transition_levels": [{"charges": "+2/+1", "above_valence_band_eV": 0.26, "below_conduction_band_eV": 6.33}, {"charges": "+1/0", "above_valence_band_eV": 1.14, "below_conduction_band_eV": 5.45}, {"charges": "0/-1", "above_valence_band_eV": 3.04, "below_conduction_band_eV": 3.56}, {"charges": "-1/-2", "above_valence_band_eV": 3.05, "below_conduction_band_eV": 3.55}], "formation_energy_with_fermi_level_at_valence_band_top_eV": {"+2": 1.3, "+1": 1.56, "0": 2.7, "-1": 5.74, "-2": 8.78}, "formation_energy_with_fermi_level_in_mid_gap_eV": 2.19, "growth_for_these_energies": {"favours_the_defect": "most", "chemical_potentials_from_elements_at_0_K_eV": {"O": -1.1}, "in_equilibrium_with": ["O₂ gas at 1000 K and 1 bar"]}, "opposite_growth": {"chemical_potentials_from_elements_at_0_K_eV": {"O": -4.63}, "in_equilibrium_with": ["elemental Si", "solid Ca₃Si₂O₇ from the Materials Project"], "adds_to_formation_energy_eV": 3.53}, "unpaired_electrons": {"+2": 0, "+1": 1, "0": 0, "-1": 1, "-2": 0}, "capture_of_a_carrier": {"charge_before": -1, "captures": "electron", "zero_phonon_line_eV": 3.55, "relaxation_energy_eV": 1.68, "mean_phonon_energy_meV": 75, "huang_rhys_factor": 22.5, "classical_barrier_to_nonradiative_capture_eV": 0.52, "emission_peak_if_radiative_eV": 1.87, "emission_width_at_300_K_eV": 0.88}}, "structure": {"cell": {"a": 6.654, "b": 6.696, "c": 9.274, "alpha": 69.76, "beta": 83.46, "gamma": 75.98}, "sites": [["Ca", "2i", 0.074, 0.4217, 0.3353], ["Ca", "2i", 0.2378, 0.2553, 0.0006], ["Ca", "2i", 0.4098, 0.768, 0.3525], ["Si", "2i", 0.0432, 0.0218, 0.6986], ["Si", "2i", 0.2704, 0.7737, 0.9844], ["Si", "2i", 0.3929, 0.6609, 0.7063], ["O", "2i", 0.0428, 0.7306, 0.4037], ["O", "2i", 0.1282, 0.6002, 0.0602], ["O", "2i", 0.1367, 0.0044, 0.8627], ["O", "2i", 0.1394, 0.1107, 0.2641], ["O", "2i", 0.2454, 0.9011, 0.6133], ["O", "2i", 0.2677, 0.471, 0.7432], ["O", "2i", 0.3858, 0.8434, 0.0947], ["O", "2i", 0.4124, 0.3836, 0.4058], ["O", "2i", 0.4537, 0.6899, 0.8648]], "relaxed_in": "r²SCAN", "starting_structure": "a measured one from the Crystallography Open Database"}, "ground_state": {"method": "r²SCAN", "program": "our DFT code", "energy_above_hull_meV_per_atom": 14, "magnetic_order": "none"}, "notes_on_the_results": {"notes": ["Aligned by the mean electrostatic potential, HSE06's valence-band top lies 0.81 eV below r²SCAN's, and its conduction-band bottom 0.24 eV above r²SCAN's, whose gap is 5.55 eV with the supercell's settings. Unless it is said below, a deep level stays put while those edges move, so its depth changes by that edge's shift.", "The formation energies and levels are from single points in our DFT code with r²SCAN, at the same k-point, on the structures that VASP relaxed: the perfect cell's and the defect's at charges of +2, +1, 0, −1 and −2. The elements' energies are our DFT code's too, as the chemical potentials are. The structures, the spins, the orbitals that decide which states count, the changes in the larger supercell and the relaxation that follows a capture are VASP's. So are r²SCAN's own gap and band edges above, and the energy by which the perfect crystal traps a carrier, which therefore compares only roughly with the energies here.", "With r²SCAN, VASP also relaxed the states that are stable or nearly so in a larger supercell, of 180 atoms whose images lie 13.3 Å apart, and corrected them likewise. That changed their energies by −0.06 eV at +2, −0.05 eV at +1, −0.01 eV at 0, −0.04 eV at −1 and −0.11 eV at −2. The results include those changes, while the structures, the relaxation that follows a capture and any other state's energy are the first cell's. Counting from the valence-band top, the first cell alone gave (+2/+1) at 0.25 eV; (+1/0) at 1.10 eV; (0/−1) at 3.07 eV; (−1/−2) at 3.11 eV. A still larger cell might move the formation energy by up to as much again, either way.", "At a charge of −2, it has 1 Si at 1.70 Å and 2 Ca at 2.22 to 2.48 Å, and one O atom has moved 0.8 Å away from it. At a charge of −1, with one unpaired electron and 66% of the atoms' spin on one O, it has 1 Si at 1.76 Å, 1 O at 2.12 Å and 2 Ca at 2.41 to 2.63 Å. At a charge of 0, it has 1 O at 1.50 Å. At a charge of +1, with one unpaired electron and 79% of the atoms' spin on two O, it has 1 O at 1.37 Å. At a charge of +2, it has 2 O at 1.48 Å, and one Ca atom has moved 1.3 Å away from it.", "From its element at 0 K, whatever else that would form, it costs 1.10 eV less.", "At a charge of −1 the defect can capture an electron from the conduction-band bottom, which frees 3.55 eV. The atoms then move, by 2.4 amu^½ Å in mass-weighted distance, and give 1.68 eV to phonons, so the emission peaks at 1.87 eV. Of that relaxation, 0.44 eV is the correction for the cell's size, mostly for the ions' polarisation beyond it. The motion and its forces are only those within the cell. By the forces that set off that motion, the phonons' mean energy is 75 meV, and so the Huang–Rhys factor is 23. That makes the band 0.83 eV wide at half its height in the cold, and 0.88 eV at 300 K. The two states' parabolas cross 0.52 eV up, which is the classical barrier to capture without light. Any error in HSE06's gap passes into these energies. Stiff modes rule the phonons' mean energy, so the Huang–Rhys factor is a lower bound. The electron is taken from its band's edge, though by this method it first traps itself in this crystal, by perhaps 0.19 eV, which would lower the zero-phonon line by as much. In our tests in GaN, this method's emission peaks were 0.15 to 0.9 eV too low.", "That near the valence-band top, and at so high a charge, (+2/+1) may not lie in the gap at all, given the error of the correction for the cell's size.", "O₂ is taken as no richer than at 1000 K and 1 bar, and all else is at 0 K. With the Fermi level less than 2.20 eV below the conduction-band bottom its energy is below zero, so it would form until it had pushed the Fermi level back.", "The level (+2/+1) lies inside r²SCAN's own valence band, and would leave the gap if it moved with that edge to HSE06's. By this method, the last hole at a charge of +2 and +1 is bound hardly more deeply, if at all, than one that traps itself in the perfect crystal, which gains 0.97 eV with its self-interaction avoided. So it may belong or pass to the host, and those charges may not be stable. The charge −1 is stable by only 0.01 eV, which is within this method's error, so it may not be stable at all. Each charge's spin was chosen in PBEsol, at a k-point that splits degenerate levels, so a higher one may be the true one. Only its likeliest places were calculated, so a lower one may have been missed. Only the nearest neighbours are listed, so longer bonds may be left out. HSE06 often makes so wide a gap too narrow, by a few tenths of an eV or, in the widest, by over 2 eV, so levels may lie further from one edge or both than is given, and one just inside the true gap may be missed. The edges' error also passes into the formation energies of charged states, and of those with a shallow or localised carrier.", "The remaining notes are on the crystal's structure and ground state.", "The crystal lies 14 meV per atom above another structure of this formula, a measured one (COD 9005777) in space group P-1 too but with its atoms arranged differently."]}, "run_times": {"this_property": ["Our DFT code, r²SCAN single point (30 atoms, 32 k-points): 10 s on 16 vCPUs (AMD EPYC).", "Our DFT code, r²SCAN single point, 6 runs (1 k-point): from 27 s (91 atoms) to 68 s (91 atoms, spin-polarised, charged cell) on 4 vCPUs (Intel Xeon), summing to 4.2 min.", "Our DFT code, HSE06 single point with band energies (30 atoms, 18 k-points, bands at 6 k-points): 2.8 min on 16 vCPUs (AMD EPYC).", "Our DFT code, r²SCAN single point with band energies (30 atoms, 60 k-points, bands at 4 k-points): 13 s on 16 vCPUs (AMD EPYC).", "Our DFT code, r²SCAN DFPT Γ-point phonons, permittivity and Born charges with their ground state (30 atoms, 32 k-points, further k-points of its own for the field's response): 1.9 min on 16 vCPUs (AMD EPYC).", "pydefect, finite-size charge corrections, 81 runs: 1 to 4 s each on 4 vCPUs, summing to 3.2 min.", "Its runs, timed or not, include those on the perfect crystal, and any on an element, but not those behind its hull of competing phases."]}}